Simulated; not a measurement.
{"formula": "Mg4In10Ga", "space_group": "I4/m", "property": "Bader charges", "method": {"name": "r²SCAN, with Bader's analysis of the density", "program": "our DFT code", "known_error": "In our tests on over 100 crystals, our DFT code's and VASP's mean charges of an element differed by 0.01 e in the median, and by about 0.3 e at most, in perchlorates, where our DFT code's match a calculation with all the electrons."}, "notes": ["Sites are numbered by element in the order of the structure's list, and are given only where an element's atoms differ by 0.05 e or more.", "A Bader charge is not an oxidation state: in a salt it's usually smaller, and in an alloy it also counts how the atoms share the space.", "Our own script averages the atoms' charges, and gives any maximum of the density on a bond between two like atoms of a non-metal or metalloid to those atoms.", "Electrons between the atoms, as in an electride, count as an atom's unless the density has a maximum there."], "structure": {"cell": {"a": 10.089, "c": 7.728}, "sites": [["Mg", "8h", 0.2539, 0.4259, 0], ["In", "4d", 0, 0.5, 0.25], ["In", "16i", 0.1048, 0.2133, 0.2014], ["Ga", "2a", 0, 0, 0]], "relaxed_in": "r²SCAN", "starting_structure": "a calculated one from the Alexandria database"}, "values": {"mean_charges_e": {"Mg": 1.41, "In": -0.53, "Ga": -0.32}, "charges_of_unlike_sites_e": {"In1": -0.35, "In2": -0.58}, "mean_basin_volumes_Å3": {"Mg": 9.0, "In": 33.7, "Ga": 20.6}}, "ground_state": {"method": "r²SCAN", "program": "our DFT code", "energy_above_hull_meV_per_atom": 83, "magnetic_order": "none"}, "run_times": {"this_property": ["Our DFT code, r²SCAN single point with Bader charges (15 atoms, 256 k-points): 18 s on 16 vCPUs (Intel Xeon)."]}}